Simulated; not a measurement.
{"formula": "Sr2PtCu2", "space_group": "Immm", "property": "orbital make-up of the electronic states", "method": {"name": "r²SCAN, with Löwdin's projections of the states", "program": "our DFT code", "known_error": "In our tests on 61 crystals, our DFT code and VASP agreed within 0.05 eV on a centre and 1 point on a share nine times in ten, but another choice of orbitals often changes a share by 10 to 60% of itself, and typically moves a centre by 0.1 eV, or by 0.3 for an early metal's d and 0.7 for a metal's p."}, "notes": ["Our DFT code projects the states on free atoms' orbitals, made orthogonal by Löwdin's method, and our own script averages over energy, so counts and shares are approximate.", "A shell's centre is the mean energy of the middle 80% of its filled states, over all its element's atoms, and its marks are the means around their 10% and 90% points. Its count includes its share of the bonds, so a formally empty shell has one too.", "Energies are from the Fermi level, and states are counted down to −12 eV. A shell may have gaps between its marks, so its centre is a mean and needn't be a level. Weight in a distant band can pull a mark far out, and the centre too.", "Densities of states are of both spins, and are converged to about 5%, except beside narrow peaks and in dips. Those at the Fermi level are averaged over about 0.1 eV, so beside a steep edge they take in its tail.", "The rest of the states lies in shells that aren't named, such as most elements' outer s, or in no orbital, as between the atoms. Most metals' empty p shells aren't projected on, so their neighbours' counts and shares take in part of that weight.", "The empty d shell of Sr is projected on for the shares, and not for the counts.", "The d shell of Sr is wide enough to take in part of the neighbours' states, so its weight at the Fermi level can be too high.", "These states are calculated without spin–orbit coupling, which would split Pt 5d."], "structure": {"cell": {"a": 4.685, "b": 5.081, "c": 9.416}, "sites": [["Sr", "4i", 0, 0, 0.3116], ["Pt", "2b", 0, 0.5, 0.5], ["Cu", "4g", 0, 0.244, 0]], "relaxed_in": "r²SCAN", "starting_structure": "a calculated one from the Alexandria database"}, "values": {"filled_shells": {"Pt 5d": {"electrons_per_atom": 9.4, "centre_eV": -3.07, "lower_mark_eV": -4.2, "upper_mark_eV": -1.7}, "Cu 3d": {"electrons_per_atom": 9.8, "centre_eV": -2.93, "lower_mark_eV": -3.9, "upper_mark_eV": -2.1}}, "states_at_the_fermi_level_per_eV_per_atom": 0.49, "mean_states_per_eV_per_atom_in_ranges_from_the_fermi_level": {"−1.5 to 0 eV": 0.42, "−0.3 to 0 eV": 0.4, "0 to 0.3 eV": 0.6, "0 to 1.5 eV": 0.55}, "shares_at_the_fermi_level_percent": {"Sr 4d": 50, "Pt 5d": 7, "Cu 3d": 7, "the rest": 36}, "states_at_the_fermi_level_per_eV_per_atom_of_its_element": {"Sr 4d": 0.6, "Pt 5d": 0.18, "Cu 3d": 0.082}}, "ground_state": {"method": "r²SCAN", "program": "our DFT code", "energy_above_hull_meV_per_atom": 66, "magnetic_order": "none"}, "notes_on_the_results": {"notes": ["Within 1.5 eV of the Fermi level the density of states, per eV and atom and averaged over about 0.1 eV, is highest (0.73) at −1.35 eV. It stays above half of that from −1.58 to −1.18 eV, which reaches beyond those 1.5 eV. Within 1.5 eV of the Fermi level it is lowest (0.23) at −1.05 eV."]}, "run_times": {"this_property": ["Our DFT code, r²SCAN single point with density of states, 2 runs (5 atoms, 9×9×9 k-mesh, 16×16×16 k-mesh for the density of states): 17 to 20 s each on 16 vCPUs (AMD EPYC).", "Of these, the runs added for the analysis of the shells (methods run: r²SCAN) used 5.3 vCPU-minutes.", "Of these, the runs added for the analysis of the Fermi level (methods run: r²SCAN) used 4.5 vCPU-minutes.", "A calculation may also rest on runs that weren't added for it."]}}